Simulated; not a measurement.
{"formula": "Mg2PdAu6", "space_group": "C2/m", "property": "Bader charges", "method": {"name": "r²SCAN, with Bader's analysis of the density", "program": "our DFT code", "known_error": "In our tests on over 100 crystals, our DFT code's and VASP's mean charges of an element differed by 0.01 e in the median, and by about 0.3 e at most, in perchlorates, where our DFT code's match a calculation with all the electrons."}, "notes": ["Sites are numbered by element in the order of the structure's list, and are given only where an element's atoms differ by 0.05 e or more.", "A Bader charge is not an oxidation state: in a salt it's usually smaller, and in an alloy it also counts how the atoms share the space.", "Our own script averages the atoms' charges, and gives any maximum of the density on a bond between two like atoms of a non-metal or metalloid to those atoms.", "Electrons between the atoms, as in an electride, count as an atom's unless the density has a maximum there.", "The values leave out spin–orbit coupling."], "values": {"mean_charges_e": {"Mg": 1.64, "Pd": -0.4, "Au": -0.48}, "charges_of_unlike_sites_e": {"Au1": -0.64, "Au2": -0.44, "Au3": -0.36}, "mean_basin_volumes_Å3": {"Mg": 5.5, "Pd": 18.3, "Au": 20.6}}, "structure": {"cell": {"a": 12.496, "b": 3.94, "c": 6.569, "beta": 108.63}, "sites": [["Mg", "4i", 0.4434, 0, 0.6845], ["Pd", "2a", 0, 0, 0], ["Au", "4i", 0.1039, 0, 0.6629], ["Au", "4i", 0.2191, 0, 0.3353], ["Au", "4i", 0.3353, 0, 0.9992]], "relaxed_in": "r²SCAN", "starting_structure": "a calculated one from the Alexandria database"}, "ground_state": {"method": "r²SCAN", "program": "our DFT code", "energy_above_hull_meV_per_atom": 29, "magnetic_order": "none"}, "run_times": {"this_property": ["Our DFT code, r²SCAN single point with Bader charges (9 atoms, 640 k-points): 15 s on 16 vCPUs (AMD EPYC)."]}}